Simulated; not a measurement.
{"formula": "Mo0.743W0.257Se2", "space_group": "R3m", "property": "random alloy", "of": {"alloy": "Mo1-xWxSe2", "x": 0.257}, "method": {"name": "r²SCAN+rVV10 on a special quasirandom cell of 105 atoms, at 0 K and without the entropy of mixing; the gap is HSE06's without spin–orbit coupling, self-consistent on one k-point, plus what a dense mesh adds in the end members, and with degenerate band edges averaged", "program": "The DFT code, and icet 4.0 for the arrangement", "known_error": "In our tests on 150 semiconductors to which it gave 1 to 4 eV, HSE06 missed the measured gap by 0.3 eV on average, and was up to about 1 eV too narrow in ionic ones; in 15 alloys, mostly of tetrahedral semiconductors, its bowing was 0.2 eV off on average."}, "notes": ["A point with no name holds a band edge of an end member, and in the alloy may lie on a valley's slope.", "The distances are means over each shared site's 6 nearest atoms.", "The formation energy is relative to bcc Mo, bcc W and trigonal Se.", "Coordinates of k are in the reciprocal axes of the conventional cell."], "values": {"band_gap_eV": 1.44, "band_gap_with_spin_orbit_eV": 1.39, "gap_type": "indirect", "valence_top_at": "zone-boundary point k = (0, 0, 1.5)", "conduction_bottom_at": "near k = (0.19, 0.19, 0)", "least_direct_gap_eV": 1.91, "gaps_to_the_conduction_edge_at_other_points_eV": {"near k = (0.33, 0.33, 0.25)": 1.54}, "bowing_at_this_x_eV": 0.03, "bowing_with_spin_orbit_eV": -0.02, "end_members_gaps_in_this_structure_eV": {"MoSe2": 1.41, "WSe2": 1.54}, "mixing_energy_meV_per_atom": -1.0, "interaction_parameter_eV_per_shared_site": -0.016, "formation_energy_eV_per_atom": -0.718, "density_g_per_cm3": 7.41, "volume_Å3_per_atom": 20.66, "volume_above_vegards_law_percent": 0.0, "mean_nearest_neighbour_distances_Å": {"Mo–Se": 2.53, "W–Se": 2.53}}, "structure": {"cell": {"a": 3.307, "c": 19.631}, "sites": [[{"Mo": 0.743, "W": 0.257}, "3a", 0, 0, 0], ["Se", "3a", 0, 0, 0.2489], ["Se", "3a", 0, 0, 0.4178]], "relaxed_in": "r²SCAN+rVV10", "starting_structure": "one between the relaxed MoSe2 and WSe2, both begun in the structure of MoSe2, which is a calculated one from the Open Quantum Materials Database"}, "ground_state": {"method": "r²SCAN+rVV10", "program": "dft", "energy_above_hull_meV_per_atom": 0}, "notes_on_the_results": {"notes": ["The gap with spin–orbit coupling is HSE06's, less the 0.05 eV that the coupling takes from r²SCAN+rVV10's gap in this cell.", "The structure is the supercell's average, in MoSe2's symmetry, and the atoms lie up to 0.01 Å from its sites. A learned potential took the relaxation's first steps, and DFT finished it."]}, "run_times": {"this_property": ["r²SCAN+rVV10 single point, 2 runs (3 atoms, 196 k-points, spin-polarised): 5 s each on 4 vCPUs (AMD EPYC).", "r²SCAN+rVV10 relaxation, 3 runs (3 atoms): from 3 s (196 k-points, 2 steps) to 7 s (722 k-points, 4 steps) on 4 vCPUs (AMD EPYC), summing to 15 s.", "r²SCAN+rVV10 single point with band energies, 3 runs (3 atoms, 196 k-points): from 3 s (bands at 19 k-points) to 5 s (bands at 112 k-points) on 4 vCPUs (AMD EPYC), summing to 11 s.", "The learned potential PET-MAD, first guess at the structure, which DFT may not use (3 atoms): 10 s on 4 vCPUs (AMD EPYC).", "r²SCAN+rVV10 relaxation, 2 runs (3 atoms): 10 s (196 k-points, 7 steps) and 13 s (722 k-points, 4 steps) on 4 vCPUs (AMD EPYC).", "r²SCAN+rVV10 relaxation (105 atoms, 2×2×2 k-mesh, 6 steps): 3.1 min on 16 vCPUs (AMD EPYC).", "r²SCAN+rVV10 single point with band energies, 5 runs (3 atoms): from 6 s (196 k-points, bands at 26 k-points) to 9 s (196 k-points, bands at 112 k-points) on 4 vCPUs (AMD EPYC), summing to 33 s.", "r²SCAN+rVV10 single point with band energies (105 atoms, 1 k-point, bands at 10 k-points): 1.9 min on 16 vCPUs (AMD EPYC).", "The learned potential PET-MAD, relaxations of the shaken end members, with the choice of their supercell (105 atoms): 68 s on 4 vCPUs (AMD EPYC).", "HSE06 single point with band energies, 4 runs (3 atoms, bands at 3 k-points): from 12 s (35 k-points) to 16 s (256 k-points) on 16 vCPUs (AMD EPYC), summing to 57 s.", "icet and the learned potential PET-MAD, search for a special quasirandom structure, and its relaxation to start DFT from (105 atoms): 60 s on 4 vCPUs (AMD EPYC).", "r²SCAN+rVV10 single point, 2 runs (3 atoms, 280 k-points): 9 to 10 s each on 4 vCPUs (AMD EPYC).", "r²SCAN+rVV10+SOC single point with band energies, 2 runs (3 atoms, 35 k-points, bands at 3 k-points): 9 to 11 s each on 4 vCPUs (AMD EPYC).", "r²SCAN+rVV10+SOC single point with band energies (105 atoms, 1 k-point, bands at 2 k-points): 4.2 min on 16 vCPUs (AMD EPYC).", "HSE06 single point with unfolded bands (105 atoms, 1 k-point, bands at 3 k-points): 58 min on 32 vCPUs (AMD EPYC).", "Together these used 34 vCPU-hours.", "Its runs, timed or not, include those on its pure end members."]}}